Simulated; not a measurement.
{"fragment": "CH2CHCC", "formula": "C4H3", "face": "Rh(100)", "about": "Part of a network of reactions for the thermal atomic layer deposition of Rh on itself. The slab was cut from the crystal at rev-vdW-DF2's lattice (a = 3.811 Å), and is 7.6 Å thick, with its lowest 60% of atoms held. In rev-vdW-DF2 its surface energy is 14% above that of the lowest face that was tried, (111). In rev-vdW-DF2's tests of this slab with Cl, CO and an adatom, a finer k-mesh than the energies' moved an energy of adsorption by up to 0.01 eV (0.6%), a wider cell (where the site was the same) by 0.007 eV (0.4%), and more held layers by 0.02 eV (1.1%), where the percentages are of those energies' mean size.", "method": "Plane-wave PAW DFT. rev-vdW-DF2 made the structures and vibrations, from starts that learned potentials proposed, and r²SCAN+rVV10, optB88-vdW and RPBE are single points on those structures. optB88-vdW is close kin to rev-vdW-DF2, so their agreement shows little, and RPBE has no dispersion, so it binds large fragments too weakly. A star marks what is adsorbed. Each fragment is alone in its cell on a clean face, where a film that grows is crowded and rough. Energies are electronic, with no zero-point energy unless they say so. The slab is Rh80, with its lowest 48 atoms held, in a cell of 1.16 nm² by 22.5 Å, with a dipole correction. Its k-mesh is 2×2 shifted for structures and 3×3 for energies, which are extrapolated from a Gaussian smearing of 0.2 eV. Each energy had a search for lower electronic states. rev-vdW-DF2's also tested for a magnet, and the other methods have spin only where it found one. Free molecules and solids were relaxed in rev-vdW-DF2 too, in cells and meshes of their own, and each method has one cutoff for them and the slab. Atoms count as bonded within 1.22 times the sum of their covalent radii plus 0.1 Å, and hollows of different stacking aren't told apart. Wavenumbers are with the slab held still, so by the reduced mass the stretch of a bond to one of its atoms is too low, by up to about half where that atom is much the lighter.", "search": "The learned potential PET-MAD relaxed 112 starts, which were made by docking it at random sites. It then tried 64 changes to the lowest. Another learned potential relaxed 144 more starts. DFT relaxed 3 of the proposed structures.", "known_errors": ["Against 9 binding energies of H, O and small molecules on Ru, Rh and Ir, derived from measurements, the mean absolute error was 0.33 eV (29% of the mean size) in rev-vdW-DF2, 0.49 (43%) in r²SCAN+rVV10, 0.33 (29%) in optB88-vdW and 0.29 (25%) in RPBE. In rev-vdW-DF2, all of them were too strong. RPBE's error is mostly that of NH₃ and two alkanes, which it binds too weakly or not at all. In rev-vdW-DF2, 7 differences between them of over 0.2 eV (0.61 on average) were 25% off, and 100% had the right sign. So rev-vdW-DF2 missed our pass mark (0.2 eV and 25%, with differences under 50% off and 85% right in sign). Trends between faces are barely tested. No measured case had a halogen, a precursor or a large ligand, or was on Mo or a compound.", "A random 75 early fragments were searched again, about three times as hard and from another seed. In rev-vdW-DF2 that found a state over 0.1 eV lower (3% of a mean formation energy) in 6 of them, by at most 0.8 eV. The larger ones among them had had about 50 to 65 starts on PET-MAD, where later ones have 112."], "first_starts_that_became_something_else_on_PET-MAD": {"CHCHCC* + H*": 1}, "formation_energy_eV": {"reaction": "4 CH4(g) → CH2CHCC* + 6.5 H2(g)", "rev-vdW-DF2": 3.43, "r²SCAN+rVV10": 3.69, "optB88-vdW": 3.56, "RPBE": 4.95, "range": "1.52 eV, 39% of their mean size (0.26 eV without RPBE)", "signs": "agree"}, "in_rev-vdW-DF2": {"bonded": "C to 4 Rh; C to 2 Rh; C to 1 Rh (×2)", "bonds_to_the_slab_Å": {"C1–Rh(s)": [2.0, 2.02, 2.33, 2.38], "C2–Rh(s)": [2.02, 2.12], "C3–Rh(s)": [2.21], "C5–Rh(s)": [2.14]}, "own_bonds_Å": {"C1–C2": 1.39, "C2–C3": 1.43, "C3–H4": 1.1, "C3–C5": 1.46, "C5–H6": 1.11, "C5–H7": 1.1}, "bader_charge_e": -0.55, "bader_charges_e": {"C1": -0.3, "C2": -0.25, "C3": -0.03, "H4": 0.07, "C5": -0.11, "H6": 0.02, "H7": 0.05}, "work_function_eV": {"clean": 5.37, "with_it": 5.0}, "d_band_centre_of_the_bonded_atoms_when_clean_eV": -1.69, "largest_move_of_a_slab_atom_Å": 0.13, "wavenumbers_cm-1": "93 170 312 343 376 391 440 474 549 644 811 876 959 1057 1100 1275 1360 1421 2758 3011 3030", "poses_and_their_eV_above_it_on_the_structures_mesh": [["C to 4 Rh; C to 2 Rh; C to 1 Rh (×2)", 0.0], ["C to 4 Rh; C to 2 Rh; C to 1 Rh (×2)", 0.41]], "structure_Å": "C1 0.00 0.00 1.06; C2 -1.30 0.03 1.54; C3 -2.26 -0.86 2.10; H4 -1.91 -1.65 2.78; C5 -3.70 -0.60 2.01; H6 -3.96 0.48 2.07; H7 -4.33 -1.19 2.69; Rh(s) -1.60 -1.47 0.07; Rh(s) -1.59 1.40 0.07; Rh(s) 1.13 -1.37 0.10; Rh(s) 1.14 1.34 0.09; Rh(s) -4.25 -1.35 0.08"}, "run_times": ["a search for a fragment's poses with the learned potential PET-MAD (87 atoms): 764 s on 16 vCPUs (Intel Xeon).", "relaxations with a learned potential, and not DFT (87 atoms): 22 s on one shared H100.", "rev-vdW-DF2 relaxation of a slab, 4 runs (80 to 87 atoms): 67 to 187 s each on 16 vCPUs (AMD EPYC, Intel Xeon).", "rev-vdW-DF2 single point on a slab, with a search for lower electronic states, 3 runs (80 to 87 atoms): 26 to 549 s each on 16 vCPUs (AMD EPYC).", "r²SCAN+rVV10 single point on a slab, with a search for lower electronic states, 2 runs (80 to 87 atoms): 234 to 309 s each on 16 vCPUs (Intel Xeon).", "optB88-vdW single point on a slab, with a search for lower electronic states, 2 runs (80 to 87 atoms): 98 to 122 s each on 16 vCPUs (Intel Xeon).", "RPBE single point on a slab, with a search for lower electronic states, 2 runs (80 to 87 atoms): 41 to 75 s each on 16 vCPUs (Intel Xeon).", "rev-vdW-DF2 force constants of an adsorbate by finite differences in the DFT code, 2 runs (87 atoms): 616 to 1,259 s each on 16 vCPUs (Intel Xeon)."]}